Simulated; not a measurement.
{"material": "amorphous Fe₆₅Hf₂₀Co₉Si₆", "nominal_atomic_percent": {"Co": 9.0, "Fe": 65.0, "Hf": 20.0, "Si": 6.0}, "how_its_cells_were_made": "The learned potential PET-OMat-S 1.0 cooled 4 melts of about 100 atoms (starting temperature 2100 to 2500 K) at 24 to 28 K/ps, with its pressure corrected to DFT's, to 45% of their starting temperature, and then to 300 K in a few ps. VASP, in r²SCAN at one k-point, with collinear spin from a ferromagnetic start, then relaxed each glass's atoms and volume at 0 K. So fast a quench leaves more disorder than a real glass has, and the composition may really crystallise or unmix.", "cell": "Number 2 of 4. One cell's values scatter about the glass's.", "atoms_in_the_cell": {"Co": 10, "Fe": 66, "Hf": 20, "Si": 6}, "structure": {"method": "A learned potential's quench, relaxed in r²SCAN by VASP.", "cubic_cell_side_angstrom": 11.164, "positions_angstrom": {"Co": [[6.16, 4.77, 4.17], [5.06, 8.04, 7.95], [5.65, 9.06, 1.77], [5.62, 6.93, 3.13], [0.77, 1.45, 4.49], [4.8, 3.03, 3.37], [1.86, 7.17, 2.22], [1.71, 0.01, 1.95], [11.1, 0.68, 7.36], [3.84, 1.53, 4.94]], "Fe": [[4.72, 8.56, 10.45], [8.54, 6.8, 0.36], [1.31, 9.73, 7.83], [3.49, 4.1, 8.58], [10.73, 10.81, 3.32], [9.82, 5.8, 5.17], [9.29, 4.25, 1.25], [8.63, 4.27, 3.73], [6.97, 4.88, 10.96], [2.31, 2.81, 10.19], [1.82, 0.73, 8.92], [7.77, 2.85, 9.96], [4.62, 10.1, 5.37], [1.17, 9.07, 3.36], [5.87, 4.3, 8.71], [2.53, 10.83, 4.11], [6.78, 0.27, 4.43], [9.95, 9.61, 7.28], [0.93, 1.01, 0.04], [3.9, 8.66, 3.49], [10.28, 3.11, 5.36], [6.56, 6.03, 6.99], [7.34, 5.54, 2.19], [5.46, 10.72, 0.07], [10.41, 4.89, 7.45], [6.4, 9.11, 4.09], [7.12, 2.67, 7.55], [5.98, 1.1, 9.33], [2.22, 9.78, 10.2], [9.97, 8.64, 2.06], [8.13, 4.4, 6.16], [3.25, 9.48, 1.29], [11.14, 1.78, 2.07], [6.56, 9.86, 9.22], [0.49, 8.13, 9.54], [6.92, 7.13, 9.33], [3.98, 7.08, 1.46], [9.78, 6.56, 9.35], [8.69, 8.69, 9.01], [2.32, 7.45, 10.96], [3.9, 1.88, 8.26], [8.73, 6.92, 7.09], [10.95, 10.55, 9.68], [2.21, 5.4, 7.04], [9.47, 2.75, 7.69], [9.53, 1.99, 0.28], [0.78, 9.23, 0.84], [5.02, 4.85, 1.68], [0.42, 6.95, 4.03], [3.34, 0.61, 11.06], [2.5, 0.3, 6.46], [10.07, 10.89, 0.81], [5.17, 7.34, 5.41], [9.25, 1.97, 3.4], [0.46, 10.14, 5.55], [2.3, 3.26, 4.67], [9.5, 6.38, 2.85], [2.7, 7.71, 8.55], [7.47, 0.71, 0.11], [6.21, 7.06, 0.66], [2.46, 5.06, 0.86], [0.46, 3.55, 0.4], [7.17, 2.59, 4.85], [9.84, 4.27, 10.03], [7.56, 6.65, 4.72], [7.57, 9.23, 0.18]], "Hf": [[8.04, 10.75, 2.46], [5.85, 0.75, 6.65], [4.42, 5.93, 10.16], [4.76, 3.72, 6.16], [4.83, 0.33, 2.63], [2.63, 2.56, 2.03], [9.1, 0.55, 5.66], [0.25, 4.34, 3.01], [1.2, 5.33, 9.39], [3.29, 5.65, 3.89], [0.19, 7.33, 6.97], [4.0, 10.27, 8.39], [8.6, 0.4, 8.82], [4.91, 2.87, 10.93], [11.12, 6.37, 0.69], [1.4, 2.87, 7.18], [9.44, 8.64, 4.67], [7.08, 2.74, 1.97], [2.72, 8.45, 5.89], [7.12, 9.01, 6.69]], "Si": [[8.14, 4.91, 8.55], [4.26, 6.1, 7.32], [9.89, 8.71, 10.92], [0.78, 5.0, 5.46], [11.02, 2.16, 9.42], [7.72, 7.97, 2.46]]}}, "density": {"method": "The volume that VASP's r²SCAN gave after the learned potential's quench.", "known_error": "Against 31 measured amorphous metals it was 3% high on average, and its root-mean-square error in a change was 9%.", "g_per_cm3": 9.56}}